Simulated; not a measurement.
{"formula": "CaIr2Zn2B", "space_group": "P4/mmm", "property": "plasma frequency and Fermi velocity", "method": {"name": "r²SCAN", "program": "The DFT code and BoltzTraP2 26.3.1", "known_error": "In our tests on 28 metals, its plasma frequencies missed the measured ones by 13% in the median and were mostly too high, most of all in the magnets Fe and FeSn, at 1.7 and 2.6 times the measured."}, "notes": ["BoltzTraP2 interpolated the bands from 205 irreducible k-points. The sums over the Fermi surface are at 300 K, without spin–orbit coupling. The plasma frequency is Drude's, unscreened. All electrons are taken to have one mean free path λ, which isn't calculated. Correlations that make electrons heavier are left out."], "structure": {"cell": {"a": 4.121, "c": 5.612}, "sites": [["Ca", "1a", 0, 0, 0], ["Ir", "2e", 0, 0.5, 0.5], ["Zn", "2h", 0.5, 0.5, 0.2173], ["B", "1b", 0, 0, 0.5]], "relaxed_in": "r²SCAN", "starting_structure": "a calculated one from the Alexandria database"}, "values": {"plasma_frequency_eV": 4.2, "rms_fermi_velocity_1e5_m_per_s": 5.86, "resistivity_times_mean_free_path_1e-16_ohm_m2": 16.9, "lowest_plasma_frequency_eV": 4.01, "highest_plasma_frequency_eV": 4.29, "resistivity_times_mean_free_path_along_best_axis_1e-16_ohm_m2": 16.2, "resistivity_times_mean_free_path_along_worst_axis_1e-16_ohm_m2": 18.6}, "ground_state": {"method": "r²SCAN", "program": "dft", "energy_above_hull_meV_per_atom": 38, "magnetic_order": "none"}, "notes_on_the_results": {"notes": ["The plasma frequency is 4.29 eV in the ab plane and 4.01 along c, with a root mean square of 4.20. On their own k-mesh, these sums have 0.31 states per eV and atom at the Fermi level.", "The resistivity times λ is 16.2 × 10⁻¹⁶ Ω m² in the ab plane and 18.6 along c, with a harmonic mean of 16.9."]}, "run_times": {"this_property": ["r²SCAN single point with band energies, 3 runs (6 atoms, 490 k-points): from 20 s (bands at 90 k-points) to 25 s (bands at 320 k-points) on 4 vCPUs (Intel Xeon), summing to 65 s.", "BoltzTraP2, band interpolation and Boltzmann transport, 2 runs (6 atoms, 3 bands): 6 s (90 irreducible k-points) and 6 s (205 irreducible k-points) on 4 vCPUs (Intel Xeon).", "Together these used 5.1 vCPU-minutes."]}}